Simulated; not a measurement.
{"formula": "Zr3Co8Pt", "space_group": "R3m", "property": "relaxed structure and formation energy", "method": {"name": "r²SCAN", "program": "dft", "known_error": "On magnetic metals in our tests, it missed measured formation enthalpies by 0.08 eV per atom and volumes by 2% on average. Its competing phases and elements may have used any of our builds. Put on one zero, their energies agreed within 0.13 meV per atom in nine of ten, but about one magnetic run in fifty ended in another state."}, "notes": ["A learned potential took the relaxation's first steps, and DFT finished it. No distortion of lower symmetry was looked for, except any that an order of spins or orbitals brings, so the crystal may be unstable against one.", "The values with spin–orbit coupling rest on a further run, with no atom moved and the spins started along c. All the others leave it out.", "The hull is built from a list of measured and predicted phases of these elements, in the same method. Most of those were relaxed by a learned potential and then loosely by DFT, which in a few left the potential's cell as it was.", "In our tests the cohesive energies of 22 transition metals missed by 0.4 eV per atom on average, and a compound carries its elements' errors in proportion.", "The states at the Fermi level are averaged over about 0.1 eV.", "A label such as Zr1 counts that element's sites, in the structure's order.", "The formation energy is relative to ω-Zr (lower in r²SCAN than its usual form), ferromagnetic fcc Co (lower in r²SCAN than its usual form) and fcc Pt.", "Our list of phases has no other structure of this formula, so none was compared.", "r²SCAN puts the magnetic metals Cr, Fe and Co too low in energy beside many of their compounds, so one that has been made can seem unstable, most of all where that element is among its competing phases. In our tests, the formation energies of CoSb, Co₂P, Zr₂Co, HfCo₂, FeGe, FeSi and Cr₃Si lay about 0.1 to 0.2 eV per atom above measured ones, but those of Pt's alloys with Cr or Fe (CrPt₃, FePt, FePt₃ and Fe₃Pt) lay about as far below.", "r²SCAN can give a metal moments that are too large, or that the real one lacks, and can choose the wrong order."], "values": {"formation_energy_eV_per_atom": -0.291, "energy_above_hull_meV_per_atom": 68, "cohesive_energy_eV_per_atom": 5.34, "band_gap_eV": 0.0, "states_at_fermi_level_per_eV_per_atom": 0.79, "unenhanced_sommerfeld_coefficient_mJ_per_K2_per_mol_of_atoms": 1.87, "density_g_per_cm3": 9.59, "volume_Å3_per_atom": 13.57, "magnetic_order": "ferromagnetic", "kind_of_order_is_decided_in_this_method": true, "net_moment_μB_per_formula_unit": 10.42, "formation_energy_with_spin_orbit_eV_per_atom": -0.289, "band_gap_with_spin_orbit_eV": 0.0, "states_at_fermi_level_with_spin_orbit_per_eV_per_atom": 0.82, "dimensions_of_bonding": 3, "is_polar": true, "nearest_neighbours_Å": {"Co–Co": 2.38, "Zr–Co": 2.73, "Co–Pt": 2.78}, "neighbours": {"Zr1": "12 Co (3 at 2.73, 3 at 2.83 and 6 at 2.93 Å), 3 Pt at 2.91 Å and 1 Zr at 3.09 Å", "Zr2": "12 Co (6 at 2.84 and 6 at 2.86 Å) and 4 Zr (3 at 3.07 and 1 at 3.09 Å)", "Zr3": "12 Co (6 at 2.75, 3 at 2.90 and 3 at 3.04 Å), 1 Pt at 2.83 Å and 3 Zr at 3.07 Å", "Co1": "6 Co (3 at 2.39 and 3 at 2.44 Å), 3 Zr at 2.83 Å and 3 Pt at 2.85 Å [icosahedron]", "Co2": "6 Co (3 at 2.43 and 3 at 2.46 Å) and 6 Zr (3 at 2.86 and 3 at 2.90 Å) [icosahedron]", "Co3": "6 Co (1 at 2.39, 3 at 2.43 and 2 at 2.44 Å), 1 Pt at 2.78 Å and 5 Zr (2 at 2.84, 2 at 2.93 and 1 at 3.04 Å) [icosahedron]", "Co4": "6 Co at 2.38 to 2.49 Å, 4 Zr (1 at 2.73, 2 at 2.75 and 1 at 2.86 Å) and 2 Pt at 2.89 Å [icosahedron]", "Pt": "12 Co (3 at 2.78, 3 at 2.85 and 6 at 2.89 Å) and 4 Zr (1 at 2.83 and 3 at 2.91 Å)"}, "lowest_mixture_of_other_formulas": [{"formula": "Zr6Co23", "space_group": "Fm-3m", "share_of_atoms": 0.806, "formation_energy_eV_per_atom": -0.195, "structure_is_from": "the Materials Project"}, {"formula": "ZrPt", "space_group": "Cmcm", "share_of_atoms": 0.167, "formation_energy_eV_per_atom": -1.207, "structure_is_from": "the Materials Project"}, {"formula": "Co", "share_of_atoms": 0.028}], "energy_above_that_mixture_meV_per_atom": 68}, "structure": {"cell": {"a": 4.87, "c": 23.78}, "sites": [["Zr", "3a", 0, 0, 0], ["Zr", "3a", 0, 0, 0.1301], ["Zr", "3a", 0, 0, 0.5155], ["Co", "3a", 0, 0, 0.3208], ["Co", "3a", 0, 0, 0.8186], ["Co", "9b", 0.1666, 0.8334, 0.4021], ["Co", "9b", 0.1707, 0.8293, 0.9025], ["Pt", "3a", 0, 0, 0.6347]], "relaxed_in": "r²SCAN", "before_relaxation": {"source": "a calculated one from the Alexandria database", "space_group": "R3m", "cell": {"a": 4.866, "c": 23.872}, "sites": [["Zr", "3a", 0, 0, 0], ["Zr", "3a", 0, 0, 0.1298], ["Zr", "3a", 0, 0, 0.5149], ["Co", "3a", 0, 0, 0.3188], ["Co", "3a", 0, 0, 0.8186], ["Co", "9b", 0.1666, 0.8334, 0.4019], ["Co", "9b", 0.1683, 0.8317, 0.9019], ["Pt", "3a", 0, 0, 0.635]]}}, "run_times": {"relaxation_and_ground_state": ["The learned potential PET-OMat, first guess at the structure, which DFT may not use (12 atoms): 8 s on 4 vCPUs (AMD EPYC).", "r²SCAN single point, 2 runs (12 atoms, spin-polarised): 1.7 min (64 k-points) and 2.2 min (196 k-points, light settings) on 4 vCPUs (Intel Xeon).", "r²SCAN relaxation, 7 runs (spin-polarised): from 36 s (12 atoms, 256 k-points, 7 steps) to 3.6 min (24 atoms, 128 k-points, 9 steps) on 16 vCPUs (Intel Xeon), summing to 10 min.", "r²SCAN single point, 10 runs (12 atoms): from 22 s (64 k-points, spin-polarised) to 2.1 min (196 k-points, spin-polarised, light settings) on 4 vCPUs (Intel Xeon), summing to 9.4 min.", "r²SCAN single point, 18 runs (spin-polarised): from 22 s (24 atoms, 98 k-points, light settings) to 2.0 min (24 atoms, 392 k-points) on 16 vCPUs (Intel Xeon), summing to 15 min.", "r²SCAN single point with band energies (12 atoms, 784 k-points, bands at 154 k-points, spin-polarised): 44 s on 16 vCPUs (Intel Xeon).", "r²SCAN single point with density of states (12 atoms, 108 k-points, 864-point k-mesh for the density of states, spin-polarised): 35 s on 16 vCPUs (Intel Xeon).", "r²SCAN+SOC single point with density of states (12 atoms, 108 k-points, 864-point k-mesh for the density of states): 2.0 min on 16 vCPUs (Intel Xeon).", "Together these used 8.5 vCPU-hours."]}}